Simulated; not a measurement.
{"formula": "Rb2Y2Te3S", "space_group": "P3m1", "property": "electric field gradients and quadrupole couplings", "method": {"name": "r²SCAN+rVV10", "program": "dft", "known_error": "In our tests on 74 crystals, 83 quadrupole couplings of various elements lay typically 10% from the measured ones, and within 25% four times in five, though small ones can be far off."}, "notes": ["The gradients are for atoms at rest. Vzz is the tensor's principal value of largest size. A coupling is the size of eQVzz/h, for the isotope's tabulated quadrupole moment Q (Stone, IAEA, INDC(NDS)-0833, 2021). A site's number counts its element's sites in the structure's order.", "Spin–orbit coupling is left out, which can move the gradients at and beside Te. In our tests it moved some heavy elements' by next to nothing, and Bi's in Bi₂Se₃ by over half.", "The remaining notes are on the crystal's structure and ground state.", "The gap in r²SCAN+rVV10 is typically 20 to 30% too narrow, by our tests.", "With spin–orbit coupling a gap in r²SCAN+rVV10 is usually too narrow, so it needn't be nearer the real one than the gap without."], "values": {"sites": {"Rb1": {"Vzz_1e21_V_per_m2": -4.48, "asymmetry": 0.0, "Vzz_axis": "along c", "isotope": "87Rb", "quadrupole_coupling_size_MHz": 14.5, "highest_NQR_line_MHz": 7.24}, "Rb2": {"Vzz_1e21_V_per_m2": -4.89, "asymmetry": 0.0, "Vzz_axis": "along c", "isotope": "87Rb", "quadrupole_coupling_size_MHz": 15.8, "highest_NQR_line_MHz": 7.89}, "Y1": {"Vzz_1e21_V_per_m2": 2.6, "asymmetry": 0.0}, "Y2": {"Vzz_1e21_V_per_m2": -0.71, "asymmetry": 0.0}, "Te1": {"Vzz_1e21_V_per_m2": 0.77, "asymmetry": 0.0}, "Te2": {"Vzz_1e21_V_per_m2": 2.15, "asymmetry": 0.0}, "Te3": {"Vzz_1e21_V_per_m2": 2.06, "asymmetry": 0.0}, "S": {"Vzz_1e21_V_per_m2": -1.69, "asymmetry": 0.0, "isotope": "33S", "quadrupole_coupling_size_MHz": 2.83, "highest_NQR_line_MHz": 1.42}}}, "structure": {"cell": {"a": 4.357, "c": 16.576}, "sites": [["Rb", "1a", 0, 0, 0], ["Rb", "1b", "1/3", "2/3", 0.4791], ["Y", "1c", "2/3", "1/3", 0.2178], ["Y", "1c", "2/3", "1/3", 0.7397], ["Te", "1a", 0, 0, 0.3254], ["Te", "1a", 0, 0, 0.6337], ["Te", "1b", "1/3", "2/3", 0.8461], ["S", "1b", "1/3", "2/3", 0.1377]], "relaxed_in": "r²SCAN+rVV10", "starting_structure": "a calculated one from the Open Quantum Materials Database"}, "ground_state": {"method": "r²SCAN+rVV10", "program": "dft", "energy_above_hull_meV_per_atom": 33, "magnetic_order": "none"}, "run_times": {"this_property": ["r²SCAN+rVV10 single point with electric field gradients (8 atoms, 225 k-points): 42 s on 4 vCPUs (Intel Xeon)."]}}